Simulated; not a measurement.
{"formula": "Si", "crystal": "Si", "space_group": "Fd-3m", "property": "how much a point defect lowers the lattice thermal conductivity", "of": {"defect": "Fe on Si's site", "site": "8a (0.125, 0.125, 0.125)", "charge": -1, "unpaired_electrons": 5, "guest's_distance_from_that_site_in_r²SCAN_Å": 0.01, "masses_amu": {"Fe": 55.8, "Si": 28.1}, "1e20_per_cm3_as_percent_of_the_atoms": 0.2}, "series": ["Defects on Si's site in Si, at a charge of −1, as scatterers of heat", "Fe on Si's site in Si, at each charge, as a scatterer of heat", "Fe on Si's site in different crystals, at a charge of −1, as a scatterer of heat"], "method": {"programs": "VASP 6.6.1 for the forces, phono3py 4.13 for three-phonon scattering and the Boltzmann equation, FourPhonon 1.3 for four-phonon scattering, and our own scripts for the sum over the three lowest branches, isotope scattering (by Tamura's formula), relaxations, force constants and T-matrix", "steps": ["The defect's spin and starting structure were taken from a separate search of ours in VASP, among several structures. By that search's energies in r²SCAN, set against HSE06's band edges, this is its stable charge for Fermi levels from 0.71 to 1.14 eV above the valence-band top, in a gap of 1.14 eV.", "It was relaxed in r²SCAN in supercells of 64 and 216 sites, and from r²SCAN's structure in HSE06 and in PBEsol in 64, each at that method's own lattice constants, in a uniform background charge, with its spin held. Since one k-point can distort a defect in the small supercell, r²SCAN relaxed it there with 4 symmetric ones, and the force that one alone then leaves was taken out of the other two methods' relaxations. Its distances and stretching constants are given for the large supercell in r²SCAN, and for the small one in the other two. ", "In each of those, force constants were calculated for the guest and its first neighbours, and for any far-moved or spin-bearing atoms and their neighbours, by moves of ±0.02 Å, with symmetry used for equivalent atoms. In r²SCAN's small supercell that was done for the nearest 17 atoms, out to about the second neighbours, and every method takes the outer ones' part from there. HSE06 and PBEsol take the change from the small supercell to the large one from r²SCAN. Further out, to about 11 Å, the change in the force constants comes from the defect's strain and the pure crystal's third-order constants.", "Each phonon's rate of scattering is the T-matrix's, which holds to all orders for one defect in an endless crystal (after Mingo and others, 2010). It's averaged over the defect's orientations, multiplied by the concentration, and added to the phonon's other rates. A rate that is given for a frequency is a weighted mean over the phonons within about 12% of it, each scaled to it as the fourth power (or within about 20% and as the square, for the pure crystal's). So near a sharp resonance it can be far from the rate at that very frequency. Mass and bonds interfere, so their separate parts don't add up to the whole. A resonance here is a frequency at which one scattering channel's phase shift rises through an odd multiple of π/2, where that channel scatters as strongly as it can. It may be sharp or very broad, and is counted only if the shift goes on by at least 0.1π before it falls back. The shifts are found with the crystal's spectrum smoothed over about 0.2% of its highest frequency, so a resonance that needs a sharper feature of that spectrum, such as a flat band's edge, isn't counted. In 200 tests on coarser grids of frequencies and wavevectors, 96% gave the same result within 3%. In the others the lowest resonance moved by up to 60%, or was found on only one grid.", "The pure crystal was relaxed in each method, at 0 K and with no thermal expansion. HSE06's was relaxed in r²SCAN with the hybrid's change in the forces and stress added, as found in a supercell of 64 atoms.", "Its harmonic force constants come from moving each atom by ±0.02 Å, in r²SCAN in a supercell of 216 atoms. HSE06's and PBEsol's are those, plus the method's own difference from r²SCAN in 64 atoms. Each supercell has one k-point, away from Γ, and a cutoff of 420 eV.", "Its third- and fourth-order constants were fitted to the forces in small, randomly shaken supercells, in r²SCAN and in PBEsol. HSE06 has no fit of its own. It takes r²SCAN's, with the third order multiplied by 1.02, the ratio of the two methods' cubic forces in one shaken supercell.", "The conductivity is the lattice's alone, with three-phonon, four-phonon and natural isotope scattering, and is a mean over directions unless one is named. Relaxation times were summed over a mesh of 29,791 wavevectors, except in the three lowest branches, which our own script summed over 6,000 distinct ones that crowd towards Γ. There the three- and four-phonon rates are interpolated, with the three-phonon ones near Γ calculated on meshes two and four times as fine. For longer waves than were calculated, both are taken to fall as the square of the frequency. What the full solution of the Boltzmann equation adds to the relaxation times' result was taken from a mesh of 9,261 wavevectors, and the tunnelling between branches was added."], "known_error": "This method missed our pass mark against measurements at 300 K. For 11 impurities that give few free carriers, r²SCAN's added thermal resistivity is typically off by a factor of 1.6, either way, where the mark was 1.5. The worst three are off by 2.5 to 3, and the conductivity itself typically by 22%. Of 21 pairs of their samples that differ clearly, 15 are in the right order. A twelfth impurity gave no result. It's much worse for dopants that give free carriers. For five in Si, 3C-SiC and GaN, the measured added resistivity is typically four times r²SCAN's, and can be far more, probably because the carriers' own scattering is left out. So these values aren't those of a crystal with that many free carriers. The change in the force constants is cut off beyond the nearest atoms, in every method alike. Against r²SCAN's own forces for a frozen sound wave, on ten dopants, that put the bonds' part of the scattering off by about 10% in the middle of the acoustic band, and by a typical factor of 1.5 (2.7 at worst) at the lowest frequencies tested, either way. Against published calculations of 12 defects, r²SCAN's added resistivity is within 40% for nine. For three shallow dopants it's about two to four times smaller than theirs, which we haven't explained."}, "results": {"r²SCAN": {"mean_conductivity_at_300_K_without_free_carriers_W_per_m_K": {"pure": 159, "1e17 per cm³": 158, "1e18 per cm³": 155, "1e19 per cm³": 136, "1e20 per cm³": 83.8, "1e21 per cm³": 32.5}, "defects_per_cm3_that_lower_it_by": {"a tenth": 6e+18, "half": 1.2e+20}, "with_1e20_defects_per_cm3": {"fall_at_300_K_percent": 47, "added_thermal_resistivity_at_300_K_m_K_per_kW": 5.6, "conductivity_at_300_K_with_part_of_the_scattering_W_per_m_K": {"the change of mass alone": 119, "the change of the bonds alone": 99.5}, "other_conductivities_W_per_m_K": {"at 200 K": {"pure": 285, "with_defects": 126}, "at 400 K": {"pure": 110, "with_defects": 64.8}, "at 600 K": {"pure": 67.1, "with_defects": 44.9}, "with boundaries that limit free paths to 20 nm, at 300 K": {"pure": 17.9, "with_defects": 13.2}, "with boundaries that limit free paths to 100 nm, at 300 K": {"pure": 46.2, "with_defects": 25.5}, "with boundaries that limit free paths to 1000 nm, at 300 K": {"pure": 95.0, "with_defects": 43.2}}, "below_which_half_of_the_heat_is_carried_by_relaxation_times_at_300_K": {"frequency_THz": {"pure": 3.1}, "free_path_nm": {"pure": 370}}, "mean_scattering_rates_of_phonons_at_300_K_per_ns": {"1 THz": {"by_the_defects": 0.12, "by_their_mass_alone": 0.027, "by_their_bonds_alone": 0.09, "in_the_pure_crystal": 0.95}, "1.5 THz": {"by_the_defects": 0.74, "by_their_mass_alone": 0.16, "by_their_bonds_alone": 0.48, "in_the_pure_crystal": 2.5}, "2 THz": {"by_the_defects": 3.2, "by_their_mass_alone": 0.61, "by_their_bonds_alone": 1.7, "in_the_pure_crystal": 5.5}, "3 THz": {"by_the_defects": 160, "by_their_mass_alone": 8.0, "by_their_bonds_alone": 19, "in_the_pure_crystal": 14}, "4 THz": {"by_the_defects": 140, "by_their_mass_alone": 42, "by_their_bonds_alone": 120, "in_the_pure_crystal": 41}, "6 THz": {"by_the_defects": 98, "by_their_mass_alone": 24, "by_their_bonds_alone": 80, "in_the_pure_crystal": 53}}}, "lowest_resonance": {"frequency_THz": 3.2}, "the_guest's_neighbours": [{"to": "4 Si", "distance_Å": 2.37, "stretching_constant_eV_per_Å2": 6.7}], "Si's_neighbours_in_the_pure_crystal": [{"to": "4 Si", "distance_Å": 2.36, "stretching_constant_eV_per_Å2": 7.8}], "principal_stiffnesses_against_moving_that_atom_alone_eV_per_Å2": {"Fe": [10.1, 10.1, 10.1], "Si in the pure crystal": [13.8, 13.8, 13.8]}}, "HSE06": {"mean_conductivity_at_300_K_without_free_carriers_W_per_m_K": {"pure": 167, "1e17 per cm³": 167, "1e18 per cm³": 163, "1e19 per cm³": 140, "1e20 per cm³": 83.0, "1e21 per cm³": 30.3}, "defects_per_cm3_that_lower_it_by": {"a tenth": 4.7e+18, "half": 9.7e+19}, "with_1e20_defects_per_cm3": {"fall_at_300_K_percent": 50, "added_thermal_resistivity_at_300_K_m_K_per_kW": 6.1, "conductivity_at_300_K_with_part_of_the_scattering_W_per_m_K": {"the change of mass alone": 125, "the change of the bonds alone": 95.8}, "other_conductivities_W_per_m_K": {"at 200 K": {"pure": 302, "with_defects": 122}, "at 400 K": {"pure": 116, "with_defects": 64.8}, "at 600 K": {"pure": 70.9, "with_defects": 45.5}, "with boundaries that limit free paths to 20 nm, at 300 K": {"pure": 18.1, "with_defects": 13.1}, "with boundaries that limit free paths to 100 nm, at 300 K": {"pure": 46.6, "with_defects": 25.0}, "with boundaries that limit free paths to 1000 nm, at 300 K": {"pure": 97.0, "with_defects": 41.6}}, "below_which_half_of_the_heat_is_carried_by_relaxation_times_at_300_K": {"frequency_THz": {"pure": 3.0}, "free_path_nm": {"pure": 440}}, "mean_scattering_rates_of_phonons_at_300_K_per_ns": {"1 THz": {"by_the_defects": 0.17, "by_their_mass_alone": 0.027, "by_their_bonds_alone": 0.13, "in_the_pure_crystal": 0.88}, "1.5 THz": {"by_the_defects": 1.0, "by_their_mass_alone": 0.15, "by_their_bonds_alone": 0.74, "in_the_pure_crystal": 2.3}, "2 THz": {"by_the_defects": 4.7, "by_their_mass_alone": 0.6, "by_their_bonds_alone": 2.8, "in_the_pure_crystal": 5.0}, "3 THz": {"by_the_defects": 260, "by_their_mass_alone": 8.0, "by_their_bonds_alone": 42, "in_the_pure_crystal": 13}, "4 THz": {"by_the_defects": 150, "by_their_mass_alone": 42, "by_their_bonds_alone": 160, "in_the_pure_crystal": 39}, "6 THz": {"by_the_defects": 110, "by_their_mass_alone": 24, "by_their_bonds_alone": 89, "in_the_pure_crystal": 56}}}, "lowest_resonance": {"frequency_THz": 3.0}, "the_guest's_neighbours": [{"to": "3 Si", "distance_Å": 2.38, "stretching_constant_eV_per_Å2": 6.8}, {"to": "1 Si", "distance_Å": 2.39, "stretching_constant_eV_per_Å2": 7.3}], "Si's_neighbours_in_the_pure_crystal": [{"to": "4 Si", "distance_Å": 2.35, "stretching_constant_eV_per_Å2": 8.1}], "principal_stiffnesses_against_moving_that_atom_alone_eV_per_Å2": {"Fe": [9.7, 9.7, 10.3], "Si in the pure crystal": [14.3, 14.3, 14.3]}}, "PBEsol": {"mean_conductivity_at_300_K_without_free_carriers_W_per_m_K": {"pure": 127, "1e17 per cm³": 127, "1e18 per cm³": 124, "1e19 per cm³": 107, "1e20 per cm³": 65.5, "1e21 per cm³": 24.7}, "defects_per_cm3_that_lower_it_by": {"a tenth": 5e+18, "half": 1.1e+20}, "with_1e20_defects_per_cm3": {"fall_at_300_K_percent": 49, "added_thermal_resistivity_at_300_K_m_K_per_kW": 7.4, "conductivity_at_300_K_with_part_of_the_scattering_W_per_m_K": {"the change of mass alone": 99.0, "the change of the bonds alone": 74.3}, "other_conductivities_W_per_m_K": {"at 200 K": {"pure": 231, "with_defects": 96.6}, "at 400 K": {"pure": 87.3, "with_defects": 50.6}, "at 600 K": {"pure": 52.9, "with_defects": 35.1}, "with boundaries that limit free paths to 20 nm, at 300 K": {"pure": 15.3, "with_defects": 11.2}, "with boundaries that limit free paths to 100 nm, at 300 K": {"pure": 36.2, "with_defects": 20.5}, "with boundaries that limit free paths to 1000 nm, at 300 K": {"pure": 73.1, "with_defects": 33.3}}, "below_which_half_of_the_heat_is_carried_by_relaxation_times_at_300_K": {"frequency_THz": {"pure": 2.6}, "free_path_nm": {"pure": 540}}, "mean_scattering_rates_of_phonons_at_300_K_per_ns": {"1 THz": {"by_the_defects": 0.25, "by_their_mass_alone": 0.034, "by_their_bonds_alone": 0.2, "in_the_pure_crystal": 1.1}, "1.5 THz": {"by_the_defects": 1.7, "by_their_mass_alone": 0.2, "by_their_bonds_alone": 1.2, "in_the_pure_crystal": 2.8}, "2 THz": {"by_the_defects": 11, "by_their_mass_alone": 0.85, "by_their_bonds_alone": 5.0, "in_the_pure_crystal": 6.3}, "3 THz": {"by_the_defects": 140, "by_their_mass_alone": 20, "by_their_bonds_alone": 170, "in_the_pure_crystal": 21}, "4 THz": {"by_the_defects": 110, "by_their_mass_alone": 36, "by_their_bonds_alone": 110, "in_the_pure_crystal": 66}, "6 THz": {"by_the_defects": 96, "by_their_mass_alone": 21, "by_their_bonds_alone": 90, "in_the_pure_crystal": 84}}}, "lowest_resonance": {"frequency_THz": 2.5}, "the_guest's_neighbours": [{"to": "4 Si", "distance_Å": 2.32, "stretching_constant_eV_per_Å2": 7.0}], "Si's_neighbours_in_the_pure_crystal": [{"to": "4 Si", "distance_Å": 2.35, "stretching_constant_eV_per_Å2": 7.7}], "principal_stiffnesses_against_moving_that_atom_alone_eV_per_Å2": {"Fe": [9.4, 10.3, 10.3], "Si in the pure crystal": [13.1, 13.1, 13.1]}}}, "agreement": "At 300 K, 1e20 of these defects per cm³ lower the mean conductivity by 47% in r²SCAN, 50% in HSE06 and 49% in PBEsol. So the methods roughly agree on the added resistivity, whose largest value is 1.31 times the smallest. Beside that of the Si that it replaces, the guest's mean stiffness is 27% lower in r²SCAN, 31% lower in HSE06 and 24% lower in PBEsol. In every method the change of the bonds alone scatters more than that of mass. The lowest resonance is at 3.2 THz in r²SCAN, 3.0 THz in HSE06 and 2.5 THz in PBEsol.", "structure": {"host": {"cell_in_Å": {"r²SCAN": {"a": 5.44}, "HSE06": {"a": 5.432}, "PBEsol": {"a": 5.436}}, "sites_in_r²SCAN": [["Si", "8a", 0.125, 0.125, 0.125]], "origin_choice": 2, "starting_structure": "a measured one from the Crystallography Open Database"}, "the_guest's_place_in_r²SCAN_as_fractions_of_the_cell": [0.126, 0.124, 0.124], "nearby_atoms_in_r²SCAN_in_Å_from_the_guest_with_x_along_a_and_y_in_the_plane_of_a_and_b": [["Fe", 0.0, 0.0, 0.0], ["Si", 1.36, -1.36, 1.38], ["Si", 1.36, 1.38, -1.36], ["Si", -1.37, 1.37, 1.37], ["Si", -1.38, -1.36, -1.36], ["Si", -0.02, -2.71, -2.71], ["Si", 2.71, 0.02, -2.71], ["Si", 2.71, -2.71, 0.02], ["Si", -0.02, 2.72, 2.72], ["Si", -2.73, -2.72, -0.01], ["Si", -2.72, 0.02, 2.72], ["Si", 2.72, 2.73, -0.01], ["Si", 0.01, 2.73, -2.72], ["Si", -2.73, -0.01, -2.72], ["Si", -2.72, 2.72, 0.02], ["Si", 0.01, -2.72, 2.73], ["Si", 2.72, -0.01, 2.73]]}, "notes": {"on all the methods": ["These values are for this defect alone, spread at random, with no clusters or precipitates. The higher concentrations may be far more than the crystal can dissolve.", "A charged defect comes with free carriers or with other defects that balance its charge, and their own scattering is left out, as is any heat that carriers conduct. For a shallow dopant, the free carriers can scatter more than the dopant does.", "Scattering by the defect's spin, or by its hopping between equivalent distortions, is left out.", "In r²SCAN the defect has less symmetry in the small supercell than in the large one. So where HSE06 and PBEsol split neighbours or stiffnesses that are alike in r²SCAN, that's probably their small supercell's doing.", "Spin–orbit coupling is left out.", "In r²SCAN, the added resistivity at 1e20 per cm³ changes by 2.2% without the finest mesh of wavevectors, by relaxation times, and by 4.6% if the second neighbours' own force constants come from the strain alone.", "In the small supercell, one k-point leaves a force of up to 0.11 eV/Å in r²SCAN on the structure that was relaxed with several. So the defect feels its periodic images strongly there, and the other methods' differences from r²SCAN are less sure.", "The pure crystal's own force constants and scattering rates were calculated once beforehand, in 83 core-hours, which the runs below leave out.", "VASP prints its BRMIX warning once in a charged cell's first, rough run, since that starts from neutral atoms' density. That one is harmless."]}, "run_times": ["r²SCAN relaxation in VASP, 2 runs (64 to 216 atoms): 681 to 1,300 s each on 32 vCPUs (AMD EPYC, Intel Xeon).", "r²SCAN relaxation in VASP (64 atoms): 145 s on 16 vCPUs (AMD EPYC).", "r²SCAN force constants in VASP (64 atoms): 1,419 s on 16 vCPUs (Intel Xeon).", "the change in the force constants, and the supercell's stability, 8 runs: 1 to 2 s each on 4 vCPUs (AMD EPYC, Intel Xeon).", "r²SCAN force constants in VASP, 2 runs (216 atoms): 2,312 to 2,323 s each on 32 vCPUs (Intel Xeon).", "the change in the force constants, matched between the supercells, 3 runs: 1 to 2 s each on 4 vCPUs (Intel Xeon).", "the T-matrix, and the Boltzmann equation in phono3py, 3 runs: 273 to 421 s each on 16 vCPUs (AMD EPYC, Intel Xeon).", "the scattering's phase shifts, for any resonances, 3 runs: 56 to 81 s each on 16 vCPUs (AMD EPYC, Intel Xeon).", "HSE06 relaxation in VASP (64 atoms): 587 s on 16 vCPUs (Intel Xeon).", "HSE06 single point, with the orbitals' phases, in VASP (64 atoms): 355 s on 16 vCPUs (Intel Xeon).", "HSE06 force constants in VASP, 3 runs (64 atoms): 1,451 to 1,622 s each on 16 vCPUs (AMD EPYC, Intel Xeon).", "PBEsol relaxation in VASP (64 atoms): 146 s on 16 vCPUs (Intel Xeon).", "PBEsol force constants in VASP (64 atoms): 412 s on 16 vCPUs (Intel Xeon)."]}